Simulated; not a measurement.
{"formula": "Li2AgSnF8", "space_group": "Cmmm", "property": "relaxed structure and formation energy", "method": {"name": "r²SCAN", "program": "dft", "known_error": "On oxides and halides in our tests, it missed measured formation enthalpies by 0.07 eV per atom and volumes by 1% on average. Its competing phases and elements may have used any of our builds. Put on one zero, their energies agreed within 0.13 meV per atom in nine of ten, but about one magnetic run in fifty ended in another state."}, "notes": ["A learned potential took the relaxation's first steps, and DFT finished it. No distortion of lower symmetry was looked for, except any that an order of spins or orbitals brings, so the crystal may be unstable against one.", "The values with spin–orbit coupling rest on a further run, with no atom moved and the spins started along c. All the others leave it out.", "The hull is built from a list of measured and predicted phases of these elements, in the same method. Most of those were relaxed by a learned potential and then loosely by DFT, which in a few left the potential's cell as it was.", "In our tests the cohesive energies of 22 transition metals missed by 0.4 eV per atom on average, and a compound carries its elements' errors in proportion.", "A label such as F1 counts that element's sites, in the structure's order.", "The formation energy is relative to bcc Li, fcc Ag, grey Sn and F₂ molecules.", "Our list of phases has no other structure of this formula, so none was compared.", "Its gap is called direct or indirect in the zone of the magnetic cell, which is twice as large as the crystal's primitive cell and folds its bands.", "r²SCAN can choose the wrong magnetic order, or give one to a crystal that really has none."], "caution": "Some of these results are doubtful; see the notes after them.", "structure": {"cell": {"a": 6.579, "b": 6.592, "c": 6.763}, "sites": [["Li", "4k", 0, 0, 0.233], ["Ag", "2b", 0.5, 0, 0], ["Sn", "2c", 0.5, 0, 0.5], ["F", "4g", 0.1915, 0, 0], ["F", "4h", 0.2036, 0, 0.5], ["F", "8n", 0, 0.2958, 0.2836]], "relaxed_in": "r²SCAN", "before_relaxation": {"source": "a calculated one from the Alexandria database", "space_group": "Cmmm", "cell": {"a": 6.694, "b": 6.797, "c": 6.865}, "sites": [["Li", "4k", 0, 0, 0.236], ["Ag", "2b", 0.5, 0, 0], ["Sn", "2c", 0.5, 0, 0.5], ["F", "4g", 0.1912, 0, 0], ["F", "4h", 0.2038, 0, 0.5], ["F", "8n", 0, 0.2975, 0.2845]]}}, "values": {"formation_energy_eV_per_atom": -2.522, "energy_above_hull_meV_per_atom": 53, "cohesive_energy_eV_per_atom": 3.88, "band_gap_eV": 1.33, "gap_is_direct": false, "least_direct_gap_eV": 1.35, "density_g_per_cm3": 4.44, "volume_Å3_per_atom": 12.22, "magnetic_order": "antiferromagnetic", "kind_of_order_is_decided_in_this_method": true, "net_moment_μB_per_formula_unit": 0.0, "formation_energy_with_spin_orbit_eV_per_atom": -2.52, "band_gap_with_spin_orbit_eV": 1.31, "dimensions_of_bonding": 3, "is_polar": false, "nearest_neighbours_Å": {"Sn–F": 1.95, "Li–F": 1.98, "Ag–F": 2.03}, "neighbours": {"Li": "6 F (2 at 1.98, 2 at 2.02 and 2 at 2.25 Å) [LiF₆ octahedron, uneven bonds, angles 73 to 105°]", "Ag": "6 F (2 at 2.03 and 4 at 2.34 Å, the nearest two 180° apart) [AgF₆ octahedron, uneven bonds, angles 70 to 110°]", "Sn": "6 F (2 at 1.95 and 4 at 1.99 Å) [SnF₆ octahedron, angles 85 to 95°]", "F1": "2 Li at 2.02 Å and 1 Ag at 2.03 Å", "F2": "1 Sn at 1.95 Å and 2 Li at 2.25 Å", "F3": "1 Li at 1.98 Å, 1 Sn at 1.99 Å and 1 Ag at 2.34 Å"}, "shortest_distances_of_other_pairs_Å": {"Li–Li": 3.15, "Ag–Sn": 3.38, "Li–Ag": 3.65, "Li–Sn": 3.75}, "lowest_mixture_of_other_formulas": [{"formula": "Li2SnF6", "space_group": "P-31m", "share_of_atoms": 0.75, "formation_energy_eV_per_atom": -2.991, "structure_is_from": "the Materials Project"}, {"formula": "AgF2", "space_group": "Pbca", "share_of_atoms": 0.25, "formation_energy_eV_per_atom": -1.328, "structure_is_from": "the Materials Project"}], "energy_above_that_mixture_meV_per_atom": 53}, "notes_on_the_results": {"notes": ["Through its 6 F, Li shares edges with 2 Li, and corners with 4 Ag and 4 Sn. Through its 6 F, Ag shares edges with 2 Sn, and corners with 8 Li. Through its 6 F, Sn shares edges with 2 Ag, and corners with 8 Li.", "Without a U, the gap in r²SCAN of a compound with moments on an open d shell can be several times too narrow."]}, "run_times": {"relaxation_and_ground_state": ["The learned potential PET-MAD, first guess at the structure, which DFT may not use (12 atoms): 15 s on 4 vCPUs (AMD EPYC).", "r²SCAN single point, 8 runs (12 atoms): from 11 s (144 k-points, light settings) to 30 s (256 k-points, spin-polarised) on 4 vCPUs (Intel Xeon), summing to 2.6 min.", "r²SCAN single point, 6 runs (24 atoms, spin-polarised): from 5 s (90 k-points, light settings) to 19 s (96 k-points, light settings) on 16 vCPUs, summing to 70 s.", "r²SCAN relaxation (12 atoms, 144 k-points, spin-polarised, 7 steps): 12 s on 16 vCPUs (Intel Xeon).", "r²SCAN single point with band energies, 4 runs (24 atoms, spin-polarised): from 12 s (24 k-points, bands at 12 k-points) to 27 s (128 k-points, bands at 94 k-points) on 16 vCPUs (Intel Xeon), summing to 79 s.", "r²SCAN+SOC single point with band energies (24 atoms, 24 k-points, bands at 12 k-points): 21 s on 16 vCPUs (Intel Xeon).", "Together these used 60 vCPU-minutes."]}}